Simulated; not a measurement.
{"formula": "Co2PdTa4S12", "space_group": "C2/m", "property": "Bader charges", "method": {"name": "r²SCAN+rVV10, with Bader's analysis of the density", "program": "our DFT code", "known_error": "In our tests on over 100 crystals, our DFT code's and VASP's mean charges of an element differed by 0.01 e in the median, and by about 0.3 e at most, in perchlorates, where our DFT code's match a calculation with all the electrons."}, "notes": ["Sites are numbered by element in the order of the structure's list, and are given only where an element's atoms differ by 0.05 e or more.", "A Bader charge is not an oxidation state: in a salt it's usually smaller, and in an alloy it also counts how the atoms share the space.", "Our own script averages the atoms' charges, and gives any maximum of the density on a bond between two like atoms of a non-metal or metalloid to those atoms.", "Electrons between the atoms, as in an electride, count as an atom's unless the density has a maximum there.", "The values leave out spin–orbit coupling."], "caution": "The crystal's structure or ground state is in some doubt; see the notes after the results.", "structure": {"cell": {"a": 12.504, "b": 3.305, "c": 18.763, "beta": 112.09}, "sites": [["Co", "4i", 0.2442, 0, 0.2867], ["Pd", "2a", 0, 0, 0], ["Ta", "4i", 0.2493, 0, 0.5903], ["Ta", "4i", 0.366, 0, 0.8478], ["S", "4i", 0.0242, 0, 0.8828], ["S", "4i", 0.1324, 0, 0.4444], ["S", "4i", 0.1974, 0, 0.0782], ["S", "4i", 0.1723, 0, 0.7559], ["S", "4i", 0.3863, 0, 0.4042], ["S", "4i", 0.3855, 0, 0.72]], "relaxed_in": "r²SCAN+rVV10", "starting_structure": "a calculated one from the Open Quantum Materials Database"}, "values": {"mean_charges_e": {"Co": 0.43, "Pd": 0.28, "Ta": 2.01, "S": -0.77}, "charges_of_unlike_sites_e": {"Ta1": 2.05, "Ta2": 1.98, "S1": -0.74, "S2": -0.95, "S3": -0.72, "S4": -0.61, "S5": -0.79, "S6": -0.79}, "mean_basin_volumes_Å3": {"Co": 10.2, "Pd": 17.2, "Ta": 11.7, "S": 22.9}}, "ground_state": {"method": "r²SCAN+rVV10", "program": "our DFT code", "energy_above_hull_meV_per_atom": 0, "magnetic_order": "none"}, "notes_on_the_results": {"notes": ["The remaining notes are on the crystal's structure and ground state.", "The ground state's bands, in r²SCAN+rVV10, touch or overlap only slightly, and that functional can close a real gap."]}, "run_times": {"this_property": ["Our DFT code, r²SCAN+rVV10 single point with Bader charges (19 atoms, 294 k-points): 51 s on 16 vCPUs (AMD EPYC)."]}}